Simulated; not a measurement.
{"formula": "LiNbOsGe", "space_group": "F-43m", "property": "band gap", "method": {"name": "HSE06, without phonons or spin–orbit coupling, but for the values that name the coupling", "program": "dft", "known_error": "In our tests on 13 compounds of Ru, Rh or Os without moments, to which it gave under 2.3 eV, HSE06's gap was always wider than the measured one, by 0.35 eV on average."}, "notes": ["HSE06's band edges were sought on its k-mesh, at points where the ground state's bands lie at or near their edges, and where its own levels pointed to a narrower gap. So a place that symmetry doesn't fix is usually taken from those bands, and is only rough.", "The change that spin–orbit coupling makes to the gap is from HSE06 made self-consistent with it.", "Coordinates of k are in the reciprocal axes of the conventional cell."], "values": {"band_gap_eV": 0.89, "gap_type": "indirect", "valence_top_at": "L", "conduction_bottom_at": "X", "least_direct_gap_eV": 2.04, "least_direct_gap_at": "near k = (0.81, 0.45, 0)", "band_gap_with_spin_orbit_eV": 0.85, "least_direct_gap_with_spin_orbit_eV": 1.87}, "structure": {"cell": {"a": 6.117}, "sites": [["Li", "4a", 0, 0, 0], ["Nb", "4c", 0.25, 0.25, 0.25], ["Os", "4b", 0.5, 0.5, 0.5], ["Ge", "4d", 0.75, 0.75, 0.75]], "relaxed_in": "r²SCAN", "starting_structure": "a calculated one from the Alexandria database"}, "ground_state": {"method": "r²SCAN", "program": "dft", "energy_above_hull_meV_per_atom": 0, "band_gap_eV": 0.49, "band_gap_with_spin_orbit_eV": 0.46, "magnetic_order": "none"}, "run_times": {"this_property": ["HSE06 single point with band energies, 2 runs (4 atoms): 6 s (4×4×4 k-mesh, bands at 1 k-point) and 29 s (7×7×7 k-mesh, bands at 6 k-points) on 16 vCPUs.", "HSE06+SOC single point with band energies (4 atoms, 4×4×4 k-mesh, bands at 1 k-point): 13 s on 16 vCPUs (AMD EPYC).", "Together these used 13 vCPU-minutes."]}}